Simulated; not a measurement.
{"formula": "BaIr2B2", "space_group": "Fddd", "property": "optical response and colour of a metal", "method": {"name": "r²SCAN", "program": "dft", "known_error": "In our tests on 21 metals, its reflectance near 633 nm missed the measured one by 4 percentage points in the median, but by 19 to 28 in copper, TiN and AuAl₂, and in an earlier test by 38 in VN."}, "notes": ["The spectrum is that of independent particles, without local fields or spin–orbit coupling. The free electrons' damping isn't calculated, but taken as 0.1 eV. The transitions between bands are smeared by 0.1 eV, and their lifetimes, which would smooth peaks and dips, are left out.", "A reflectance is a flat surface's at normal incidence, and the colour is that of its mirror reflection in daylight. They and ε are means over polarisations. The film is free-standing and has that mean ε, and the sunlight is AM1.5G. The sphere is far smaller than the wavelength, and a value for a range is a mean over photon energy. The dip is the lowest clear local minimum from 390 to 750 nm, and its place is only rough.", "The lowest plasmon is taken as the first energy at which ε₁ rises through zero with an ε₂ under 2, or under 5 if that zero is sharp. The strongest peak of energy loss can lie far higher. Over 8 eV ε₁ often grazes zero, so the plasmon can be many eV wide, and another zero could have counted. Its energy hasn't been tested against measurement."], "structure": {"origin_choice": 2, "cell": {"a": 6.222, "b": 9.56, "c": 10.828}, "sites": [["Ba", "8a", 0.125, 0.125, 0.125], ["Ir", "16g", 0.125, 0.125, 0.493], ["B", "16f", 0.125, 0.456, 0.125]], "relaxed_in": "r²SCAN", "starting_structure": "a calculated one from the Open Quantum Materials Database"}, "values": {"unscreened_plasma_energy_of_free_electrons_eV": 2.45, "least_unscreened_plasma_energy_over_polarisations_eV": 2.29, "polarisation_of_plasmon_and_onset": "along a", "lowest_plasmon_eV": 13.05, "interband_onset_eV": null, "reflectance_percent": {"450 nm": 46, "550 nm": 43, "633 nm": 39, "650 nm": 38}, "permittivity_at_633_nm": {"ε1": 11, "ε2": 11}, "dip_in_reflectance": {"wavelength_nm": 690, "reflectance_percent": 38}, "interband_ε2": {"0.5 eV": 27, "0.75 eV": 19, "1 eV": 20, "1.25 eV": 17, "1.5 eV": 12, "2 eV": 11, "3 eV": 16, "5 eV": 7.0}, "colour_CIELAB": {"L*": 71, "a*": -1, "b*": -4, "C*": 4}, "sunlight_absorbed_by_an_opaque_piece_percent": 56, "daylight_through_a_10_nm_film_percent": 30, "width_of_hyperbolic_range_eV": 0.0, "absorption_of_a_small_sphere_in_water_um2_per_um3": {"400 to 700 nm": 11, "700 to 1350 nm": 6.2}, "mean_interband_ε2_from_800_to_2500_nm": 18}, "ground_state": {"method": "r²SCAN", "program": "dft", "energy_above_hull_meV_per_atom": 0, "magnetic_order": "none"}, "notes_on_the_results": {"notes": ["The free electrons' plasma energy is 2.45 eV (2.6 along a, 2.5 along b and 2.3 along c). The plasmon is given for light polarised along a, where the crystal conducts best. That polarisation's ε₁ first rises through zero at 0.67 eV, but with an ε₂ of 9.6 that is too damped to count as a plasmon. The lowest zero that is sharp, or has little loss, is the plasmon at 13.05 eV.", "Up to 8 eV, the mean ε₂ of the transitions between bands has a local peak of 17 at 2.8 eV. For light polarised along a, the ε₂ of the transitions between bands is already over 1 at 0.3 eV, the lowest energy that is looked at, so no onset is given. A clear window, in which it stays under 1 just above the plasmon, is looked for only where the plasmon lies under 5 eV.", "At 633 nm, depending on the polarisation, it reflects 37% along a, 41% along b and 39% along c, a contrast of 3 points by the unrounded values.", "The absorption of a small sphere of it in water has no strong, clear peak between 0.5 and 5 eV, but rises to 48 μm² per μm³ by 5 eV. The sphere's plasmon needs ε₁ near −3.5 and a small ε₂.", "From 3.87 eV to 4.42 eV, ε₁ is negative for one polarisation and positive for another, and that is the widest of several such stretches. But to count as hyperbolic it has to be larger in size than ε₂ in both, and no such range is 0.05 eV wide. Within that stretch it comes nearest at 4.24 eV, where ε is 1.3 + 8.2i along a, 1.0 + 10i along b and −1.5 + 8.4i along c."]}, "run_times": {"this_property": ["r²SCAN single point with independent-particle optics (10 atoms, 360 k-points, 131 bands, k·p interpolation between the k-points): 2.1 min on 4 vCPUs (AMD EPYC)."]}}